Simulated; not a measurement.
{"step": "MoOCl4* → MoCl4* + O*", "covered_by": "Cl*, 6 in the cell, or 5.3 a nm²", "face": "Mo(110)", "about": "Part of a network of reactions for the thermal atomic layer deposition of Mo on itself. The slab was cut from the crystal at rev-vdW-DF2's lattice (a = 3.149 Å), and is 6.7 Å thick, with its lowest 50% of atoms held. In rev-vdW-DF2's tests of this slab with Cl, CO and an adatom, a finer k-mesh than the energies' moved an energy of adsorption by up to 0.03 eV (1.5%), a wider cell (where the site was the same) by 0.02 eV (0.8%), and more held layers by 0.02 eV (0.9%), where the percentages are of those energies' mean size. ", "method": "Plane-wave PAW DFT in our DFT code. rev-vdW-DF2 made the structures and vibrations, from starts that learned potentials proposed, and r²SCAN+rVV10, optB88-vdW and RPBE are single points on those structures. optB88-vdW is close kin to rev-vdW-DF2, so their agreement shows little. RPBE has no dispersion, so it binds large fragments too weakly, to the slab and to each other. A star marks what is adsorbed. Energies are electronic, with no zero-point energy unless they say so. PET-MAD ran with D3 dispersion. The slab is Mo64, with its lowest 32 atoms held, in a cell of 1.12 nm² by 25 Å, with a dipole correction. Its k-mesh is 2×2 shifted for structures and 3×3 for energies, which are extrapolated from a Gaussian smearing of 0.2 eV. Each energy had a search for lower electronic states. rev-vdW-DF2's also tested for a magnet, and the other methods have spin only where it found one. In a bond or a structure the slab's atoms are marked (s) and the layer's (l), and z is from the slab's highest atom under the layer alone. Atoms count as bonded within 1.22 times the sum of their covalent radii plus 0.1 Å, and hollows of different stacking aren't told apart. Wavenumbers are with the slab held still, so by the reduced mass the stretch of a bond to one of its atoms is too low, by up to about half where that atom is much the lighter. The layer is held still too, so the stretch of a heavy atom's bond to one of its light atoms can be several times too low. The layer's copies are spectators, and whatever the equation names is added to them. Every structure has that same count, which stay whole on the slab but are arranged anew, and its energy is taken against the layer alone, as its own search arranged it, which needn't be the lowest way. What is added can squeeze the spectators into the rest of a small cell, which can cost more than on a wide face at this coverage. Only a metal atom that is added, bare or in a complex, may bond to spectators, and not if one of its ligands is their like. Any other bond to one counts as another species, and so as another step. Whether such a layer would form, or last at a process's temperature, isn't tested here. Each reactant and product is at its lowest found, in a cell of its own with the whole layer. But MoOCl4* was sought by landing the free molecule, so a lower form may lie behind a barrier. A path may pass through such a form, and the values still count from the given one.", "the_layer_alone_in_rev-vdW-DF2": {"copies_by_their_bonds": {"Cl to 3 Mo": 6}}, "search": "The learned potential PET-MAD began 18 scans and 40 guesses with the bonds half made, tried tops in 64 further arrangements of the spectators, and refined the lowest. DFT tried 2 of its lowest paths, and a lower one may exist. Moves between sites, of the spectators too, are taken to be faster than the step.", "known_errors": ["Against 15 barriers of small molecules on Ru, Rh, Ir and NiAl, derived from measurements (three are those of functionals that match molecular beams, one of them RPBE), the mean absolute error was 0.41 eV (46% of the mean size) in rev-vdW-DF2, 0.50 (55%) in r²SCAN+rVV10, 0.35 (39%) in optB88-vdW and 0.16 (18%) in RPBE. On average rev-vdW-DF2 put the 7 from the gas 0.56 eV (77%) too low, the 5 splittings on the surface 0.29 eV (31%) too low and the 3 recombinations 0.28 eV (22%) too high. In rev-vdW-DF2, 29 differences between them of over 0.2 eV (0.87 on average) were 58% off, and 86% had the right sign. So rev-vdW-DF2 missed our pass mark (0.2 eV and 25%, with differences under 50% off and 85% right in sign). RPBE met it. Trends between faces are barely tested. No measured case had a halogen, a precursor or a large ligand, or was on Mo or a silicide.", "In all 26 whole reactions that were checked against tabulated enthalpies (of metal halides, carbonyls and RuO₄), all four methods put the way from the gaseous precursor to the film too far uphill, by a mean 1.6 to 1.9 eV a molecule (47% to 57% of the mean size). Their spread doesn't show this error, and how it's shared among the steps is unknown.", "That check is of clean faces. Among spectators only two values were checked, water's binding among O on Ru and CO's barrier to burning among O on Rh (with 0.44 of a layer, against the measured 0.5), and the mean absolute error was 0.18 eV (20% of the mean size) in rev-vdW-DF2, 0.33 (37%) in r²SCAN+rVV10, 0.18 (21%) in optB88-vdW and 0.27 (30%) in RPBE. These are too few for a pass.", "A lower arrangement may exist. A fragment that is no step's reactant has seldom had such a start.", "Of 161 random states and tops on covered faces, a search twice as long from another seed found one lower by over 0.1 eV for 29 (18%), by 1.12 eV at most, and only a higher one for 25. It found one for 1 of the 2 that had none.", "In 14 random cases with no spin in the narrower cells, VASP's r²SCAN+rVV10 gave the saddles' heights over their two ends within 0.008 eV of this program's on average (1.0% of their mean size), and 0.04 eV at worst."], "outcome": "The top is a saddle that was converged on DFT's forces, with a negative curvature along its mode. DFT relaxations from its two sides gave the structures before and after it. Those could stop at 0.05 eV/Å, so either may be a shelf and no true minimum.", "top_above_the_reactants_eV": {"covered": {"rev-vdW-DF2": 0.45, "r²SCAN+rVV10": 0.41, "optB88-vdW": 0.45, "RPBE": 0.51, "range": "0.10 eV, 22% of their mean size (0.04 eV without RPBE)"}, "clean": {"rev-vdW-DF2": 0.16, "r²SCAN+rVV10": 0.18, "optB88-vdW": 0.12, "RPBE": 0.12}}, "top_above_the_free_molecule_eV": {"covered": {"rev-vdW-DF2": -4.11, "r²SCAN+rVV10": -4.7, "optB88-vdW": -4.03, "RPBE": -1.4, "range": "3.30 eV, 93% of their mean size (0.67 eV without RPBE)", "signs": "agree"}, "clean": {"rev-vdW-DF2": -5.92, "r²SCAN+rVV10": -6.61, "optB88-vdW": -5.86, "RPBE": -3.76}}, "top_above_the_products_eV": {"covered": {"rev-vdW-DF2": 1.21, "r²SCAN+rVV10": 1.46, "optB88-vdW": 1.3, "RPBE": 1.18, "range": "0.28 eV, 22% of their mean size (0.25 eV without RPBE)"}, "clean": {"rev-vdW-DF2": 1.32, "r²SCAN+rVV10": 1.36, "optB88-vdW": 1.33, "RPBE": 1.25}}, "reaction_energy_eV": {"covered": {"rev-vdW-DF2": -0.76, "r²SCAN+rVV10": -1.05, "optB88-vdW": -0.84, "RPBE": -0.66, "range": "0.39 eV, 47% of their mean size (0.29 eV without RPBE)", "signs": "agree"}, "clean": {"rev-vdW-DF2": -1.16, "r²SCAN+rVV10": -1.18, "optB88-vdW": -1.22, "RPBE": -1.12}}, "rise_of_the_top_from_the_clean_face_eV": {"rev-vdW-DF2": 1.81, "r²SCAN+rVV10": 1.91, "optB88-vdW": 1.83, "RPBE": 2.36, "range": "0.55 eV, 28% of their mean size (0.10 eV without RPBE)", "signs": "agree"}, "entrance": "PET-MAD pressed the molecule through the layer onto the slab and lifted it off in several ways, and DFT relaxed only the highest point of the lowest one or two, with the height of its centre held and springs that keep its bonds from stretching far, which can raise it. A point whose layer then moved by over 0.8 Å is passed over, so the easiest way in may be lower. It lay 2.6 Å from the slab, and at -1.68 eV against the free molecule in rev-vdW-DF2. So no clear barrier over the gas was seen, but the potential may hide one further in. In rev-vdW-DF2 it takes 1.4 eV/Å to hold it there, so it's on a steep slope, and the top lies elsewhere.", "rates": {"about": "By transition-state theory, at kT/h over the highest in free energy of the top and the two sides, with no tunnelling, diffusion or count of equivalent paths. Where two fragments meet, a constant is per site, and is to be multiplied by both coverages. The adsorbate's atoms vibrate harmonically on a rigid slab, with imaginary modes and those under 50 cm⁻¹ raised to that, which understates the entropy of what is loosely bound. They leave out the layer's own vibrations and the entropy of its arrangements.", "°C": [200, 300, 400], "forward": {"rev-vdW-DF2_zero_point_change_to_the_top_eV": -0.01, "rev-vdW-DF2_prefactor_over_the_top_at_300_°C_per_s": "3.2e+12", "log10_rate_constant_per_s": {"rev-vdW-DF2": [7.8, 8.7, 9.2], "r²SCAN+rVV10": [8.3, 9.1, 9.6], "optB88-vdW": [7.8, 8.6, 9.2], "RPBE": [7.2, 8.1, 8.8], "range": [1.1, 1.0, 0.8], "range_without_RPBE": [0.5, 0.5, 0.4]}}, "backward": {"rev-vdW-DF2_zero_point_change_to_the_top_eV": -0.01, "rev-vdW-DF2_prefactor_over_the_top_at_300_°C_per_s": "3.1e+12", "log10_rate_constant_per_s": {"rev-vdW-DF2": [-0.3, 1.9, 3.5], "r²SCAN+rVV10": [-2.9, -0.2, 1.7], "optB88-vdW": [-1.2, 1.2, 2.9], "RPBE": [0.0, 2.2, 3.8], "range": [2.9, 2.4, 2.1], "range_without_RPBE": [2.6, 2.1, 1.8]}}, "from_the_gas": {"about": "Of an ideal gas that is trapped at every collision, and then either leaves or takes this step, on 15 sites a nm². It assumes a free way to where the path begins, which may be a ready hole in the layer, so the real chance may be orders of magnitude lower.", "collisions_per_site_and_s_at_10_Pa": [5100.0, 4600.0, 4300.0], "log10_chance_per_collision_if_the_way_in_is_free": {"rev-vdW-DF2": [0.0, 0.0, 0.0], "r²SCAN+rVV10": [0.0, 0.0, 0.0], "optB88-vdW": [0.0, 0.0, 0.0], "RPBE": [0.0, 0.0, 0.0], "range": [0.0, 0.0, 0.0], "range_without_RPBE": [0.0, 0.0, 0.0]}}}, "in_rev-vdW-DF2": {"apart": {"MoOCl4*": "Mo to 4 Mo; Cl to 1 Mo (×2); Cl to 3 Mo; O to 3 Mo", "MoCl4*": "Mo to 5 Mo; Cl to 1 Mo (×4)", "O*": "O to 3 Mo"}, "along_the_path": {"before": {"eV_against_the_top_on_the_structures_mesh": -0.27, "parting_Mo1–O6_Å": 2.13, "bonded": "Mo to 4 Mo; Cl to 1 Mo (×2); Cl to 3 Mo; O to 3 Mo"}, "top": {"eV_against_the_top_on_the_structures_mesh": 0.0, "parting_Mo1–O6_Å": 2.61, "bonded": "Mo to 4 Mo; Cl to 2 Mo (×2); Cl to 1 Mo; O to 3 Mo"}, "after": {"eV_against_the_top_on_the_structures_mesh": -0.08, "parting_Mo1–O6_Å": 3.12, "bonded": "Mo to 3 Mo; Cl to 2 Mo (×2); Cl to 1 Mo; O to 3 Mo"}}, "at_the_top": {"bonds_to_the_slab_Å": {"Mo1–Mo(s)": [2.56, 2.69, 2.9, 3.3], "Cl2–Mo(s)": [2.45, 2.83], "Cl3–Mo(s)": [2.6, 2.64], "Cl4–Mo(s)": [2.52], "O6–Mo(s)": [2.03, 2.05, 2.07]}, "own_bonds_Å": {"Mo1–Cl2": 2.52, "Mo1–Cl3": 2.49, "Mo1–Cl4": 2.36, "Mo1–Cl5": 2.34}, "bader_charge_e": -2.07, "bader_charges_e": {"Mo1": 1.09, "Cl2": -0.53, "Cl3": -0.52, "Cl4": -0.52, "Cl5": -0.53, "O6": -1.06}, "work_function_eV": {"the_layer_alone": 4.61, "with_it": 5.21}, "wavenumbers_cm-1": "22 51 65 100 124 153 163 178 191 192 217 245 264 282 319 352 463 495", "to_the_nearest_spectators_Å": ["O6–Cl(l) 2.87", "Cl3–Cl(l) 3.15", "Cl2–Cl(l) 3.25"], "structure_Å": "Mo1 0.00 0.00 2.04; Cl2 1.31 2.14 2.21; Cl3 -1.79 -1.73 2.16; Cl4 -1.76 1.53 2.38; Cl5 1.02 -0.73 4.01; O6 0.81 -2.29 1.10; Mo(s) 2.23 -1.33 0.00; Mo(s) 1.30 1.14 -0.03; Mo(s) -0.55 -1.32 -0.09; Mo(s) -1.49 1.26 -0.10; Mo(s) 0.48 3.71 0.01; Mo(s) -3.21 -1.39 -0.03; Mo(s) 0.38 -3.92 -0.10; Cl(l) 3.57 -2.24 1.87; Cl(l) -4.59 -0.33 1.83; Cl(l) 4.49 2.65 1.79"}}, "doubts": ["Some of these results are doubtful; see the notes after them."], "notes_on_the_results": {"doubts": ["On PET-MAD 6 of 56 starts of MoOCl4* broke up, so it may split where it reaches the slab, as most of those starts put it in a ready hole in the layer. Its state is only the lowest that stayed whole.", "In rev-vdW-DF2 2 of 4 starts of MoOCl4* on the clean face didn't stay as they were. The lowest of those became MoOCl2* + 2 Cl*, 1.17 eV below the given state, which may be short-lived.", "On PET-MAD 63 of 64 starts of MoOCl4* on the clean face broke up, so it may split as it lands. Its state is only the lowest that stayed whole.", "On PET-MAD 9 of 56 starts of MoCl4* broke up, so it may split where it reaches the slab, as most of those starts put it in a ready hole in the layer. Its state is only the lowest that stayed whole.", "In rev-vdW-DF2 4 of 5 starts of MoCl4* on the clean face didn't stay as they were. The lowest of those became MoCl2* + 2 Cl*, 0.98 eV below the given state, which may be short-lived.", "On PET-MAD 63 of 64 starts of MoCl4* on the clean face broke up, so it may split as it lands. Its state is only the lowest that stayed whole.", "On a rigid slab the saddle has no imaginary mode, so its lowest one is left out of the rates.", "In rev-vdW-DF2 the minimum just after the top is shallow, and lies about 1.13 eV above the products' own states. The way on from there wasn't followed, so the barrier may be too low."]}, "run_times": ["a search for a fragment's layers with the learned potential PET-MAD (80 atoms): 1,005 s on 16 vCPUs (AMD EPYC).", "anneals by molecular dynamics, and relaxations with a learned potential, and not DFT (70 atoms): 75 s on one shared H100.", "relaxations with a learned potential, and not DFT (70 atoms): 1 s on one shared H100.", "rev-vdW-DF2 relaxation of a slab in our DFT code, 5 runs (70 atoms): 36 to 76 s each on 16 vCPUs (AMD EPYC).", "rev-vdW-DF2 single point on a slab in our DFT code, with a search for lower electronic states, 4 runs (70 to 76 atoms): 19 to 319 s each on 16 vCPUs (AMD EPYC).", "a search for a fragment's poses with the learned potential PET-MAD (70 atoms): 375 s on 16 vCPUs (AMD EPYC).", "a search for a step's saddles with the learned potential PET-MAD, 2 runs (70 to 76 atoms): 817 to 1,803 s each on 16 vCPUs (AMD EPYC).", "a search for a fragment's poses among spectators with the learned potential PET-MAD (76 atoms): 416 s on 16 vCPUs (AMD EPYC).", "rev-vdW-DF2 search for a saddle and its ends in our DFT code, with the learned potential PET-MAD choosing the steps (76 atoms): 513 s on 16 vCPUs (AMD EPYC).", "r²SCAN+rVV10 single point on a slab in our DFT code, with a search for lower electronic states, 2 runs (70 to 76 atoms): 121 to 145 s each on 16 vCPUs (AMD EPYC).", "optB88-vdW single point on a slab in our DFT code, with a search for lower electronic states, 2 runs (70 to 76 atoms): 42 to 76 s each on 16 vCPUs (AMD EPYC).", "RPBE single point on a slab in our DFT code, with a search for lower electronic states, 2 runs (70 to 76 atoms): 31 to 36 s each on 16 vCPUs (AMD EPYC).", "rev-vdW-DF2 force constants of an adsorbate by finite differences in our DFT code (76 atoms): 755 s on 16 vCPUs (AMD EPYC)."]}